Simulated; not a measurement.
{"formula": "Eu2ZnVO2S2", "space_group": "P3m1", "property": "orbital make-up of the electronic states", "method": {"name": "r²SCAN, with Löwdin's projections of the states", "program": "our DFT code", "known_error": "In our tests on 61 crystals, our DFT code and VASP agreed within 0.05 eV on a centre and 1 point on a share nine times in ten, but another choice of orbitals often changes a share by 10 to 60% of itself, and typically moves a centre by 0.1 eV, or by 0.3 for an early metal's d and 0.7 for a metal's p."}, "notes": ["Our DFT code projects the states on free atoms' orbitals, made orthogonal by Löwdin's method, and our own script averages over energy, so counts and shares are approximate.", "A shell's centre is the mean energy of the middle 80% of its filled states, over all its element's atoms, and its marks are the means around their 10% and 90% points. Its count includes its share of the bonds, so a formally empty shell has one too.", "What a shell has below the lowest energy that is counted, as in the 2s bands of N, O and F, is left out, so its count can be short.", "In our tests against measurement (in arXiv:1505.05245 and arXiv:2007.11150), r²SCAN put the d states of Zn and Cd 1.6 to 3.2 eV too high.", "Energies are from the Fermi level, and states are counted down to −12 eV, or −17 for Zn 3d. A shell may have gaps between its marks, so its centre is a mean and needn't be a level. Weight in a distant band can pull a mark far out, and the centre too.", "Densities of states are of both spins, and are converged to about 5%, except beside narrow peaks and in dips. Those at the Fermi level are averaged over about 0.1 eV, so beside a steep edge they take in its tail.", "The rest of the states lies in shells that aren't named, such as most elements' outer s, or in no orbital, as between the atoms. Most metals' empty p shells aren't projected on, so their neighbours' counts and shares take in part of that weight.", "The d shell of Eu is wide enough to take in part of the neighbours' states, so its weight in the filled states and at the Fermi level can be too high.", "These states are calculated without spin–orbit coupling, which would split Eu 4f.", "The remaining notes are on the crystal's structure and ground state.", "r²SCAN can make the volume of a compound of divalent Eu 5% too small.", "r²SCAN can give a metal moments that are too large, or that the real one lacks, and can choose the wrong order."], "caution": "The crystal's structure or ground state is in some doubt; see the notes after the results.", "structure": {"cell": {"a": 3.823, "c": 11.668}, "sites": [["Eu", "1a", 0, 0, 0], ["Eu", "1b", "1/3", "2/3", 0.5039], ["Zn", "1c", "2/3", "1/3", 0.2388], ["V", "1c", "2/3", "1/3", 0.7357], ["O", "1c", "2/3", "1/3", 0.0771], ["O", "1c", "2/3", "1/3", 0.571], ["S", "1a", 0, 0, 0.3164], ["S", "1b", "1/3", "2/3", 0.8272]], "relaxed_in": "r²SCAN", "starting_structure": "a calculated one from the Open Quantum Materials Database"}, "values": {"filled_shells": {"Eu 5d": {"electrons_per_atom": 1.1, "centre_eV": -4.95, "lower_mark_eV": -6.8, "upper_mark_eV": -1.0}, "Eu 4f": {"electrons_per_atom": 6.8, "centre_eV": -0.41, "lower_mark_eV": -0.7, "upper_mark_eV": -0.2}, "Zn 3d": {"electrons_per_atom": 9.9, "centre_eV": -8.67, "lower_mark_eV": -8.9, "upper_mark_eV": -7.5}, "V 3d": {"electrons_per_atom": 3.6, "centre_eV": -2.18, "lower_mark_eV": -5.6, "upper_mark_eV": -0.5}, "O 2p": {"electrons_per_atom": 4.9, "centre_eV": -5.21, "lower_mark_eV": -6.5, "upper_mark_eV": -3.9}, "S 3p": {"electrons_per_atom": 4.9, "centre_eV": -5.1, "lower_mark_eV": -7.2, "upper_mark_eV": -3.9}}, "states_at_the_fermi_level_per_eV_per_atom": 0.33, "mean_states_per_eV_per_atom_in_ranges_from_the_fermi_level": {"−1.5 to 0 eV": 1.33, "−0.3 to 0 eV": 1.91, "0 to 0.3 eV": 0.2, "0 to 1.5 eV": 0.38}, "shares_at_the_fermi_level_percent": {"Eu 4f": 81, "V 3d": 10, "Eu 5d": 3, "O 2p": 2, "S 3p": 1, "the rest": 2}, "states_at_the_fermi_level_per_eV_per_atom_of_its_element": {"Eu 5d": 0.042, "Eu 4f": 1.07, "Zn 3d": 0.001, "V 3d": 0.26, "O 2p": 0.031, "S 3p": 0.01}}, "ground_state": {"method": "r²SCAN", "program": "our DFT code", "energy_above_hull_meV_per_atom": 222, "magnetic_order": "antiferromagnetic", "kind_of_order_is_decided_in_this_method": false}, "notes_on_the_results": {"notes": ["Within 1.5 eV of the Fermi level the density of states, per eV and atom and averaged over about 0.1 eV, is highest (3.42) at −0.40 eV. It stays above half of that from −0.68 to −0.12 eV. Unaveraged, it is under 0.002, as in a gap or a very light band, from about −1.16 to −0.96 eV.", "The remaining notes are on the crystal's structure and ground state.", "The magnetic order is undecided, since the lowest states are too close to rank with confidence.", "The V ions lie on a symmetry axis and, by a rough count from the net moment, may have their d level partly filled, and no run started from a Jahn–Teller distortion that alternates from ion to ion. So r²SCAN could have missed a gap that needs such a distortion, or an order of the orbitals or charges.", "r²SCAN puts europium's filled 4f states too high, which often closes a gap. In that functional the crystal's electrons nearly fill whole bands, so the real one may well be a semiconductor."]}, "run_times": {"this_property": ["Our DFT code, r²SCAN single point with density of states (16 atoms, 363 k-points, 1,200-point k-mesh for the density of states, spin-polarised): 1.8 min on 16 vCPUs (Intel Xeon)."]}}